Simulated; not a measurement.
{"formula": "Y2O2Se", "space_group": "P-3m1", "property": "elastic stiffness", "method": {"name": "r²SCAN, from the stresses under strains of about 1% with the atoms relaxed, at 0 K", "program": "dft", "known_error": "In our tests of r²SCAN on semiconductors and insulators without moments, the bulk modulus was typically 6% from the measured one (167 crystals), and the shear modulus 4%, mostly too high (57)."}, "notes": ["The constants are the independent ones, in Voigt's notation, with x along a and y in the plane of a and b.", "The first three moduli are a polycrystal's, as Hill's means of Reuss's and Voigt's bounds, and they give the sound speeds and the Debye temperature. The hydrostatic bulk modulus is a single crystal's, in the limit of zero pressure. The minimum conductivity is Cahill's estimate of what vibrations alone would carry in the same solid fully disordered, at high temperature, and isn't the crystal's.", "An elastically stable crystal can still have unstable vibrations.", "The remaining notes are on the crystal's structure and ground state.", "The gap in r²SCAN is typically 20 to 30% too narrow, by our tests."], "caution": "The crystal's structure or ground state is in some doubt; see the notes after the results.", "structure": {"cell": {"a": 3.833, "c": 6.804}, "sites": [["Y", "2d", "1/3", "2/3", 0.2912], ["O", "2d", "1/3", "2/3", 0.6254], ["Se", "1a", 0, 0, 0]], "relaxed_in": "r²SCAN", "starting_structure": "a calculated one from the Materials Project"}, "values": {"bulk_modulus_GPa": 118, "shear_modulus_GPa": 67.5, "young_modulus_GPa": 170, "poisson_ratio": 0.26, "elastically_stable": true, "elastic_constants_GPa": {"C11": 198, "C12": 81.8, "C13": 73.3, "C33": 207, "C44": 78.7, "C14": 2.0}, "density_g_per_cm3": 5.54, "hydrostatic_bulk_modulus_GPa": 118, "bulk_modulus_bounds_GPa": [118, 118], "shear_modulus_bounds_GPa": [66.9, 68.2], "universal_anisotropy_index": 0.1, "bulk_over_shear_modulus": 1.75, "young_moduli_along_x_y_z_GPa": [154, 154, 169], "linear_compressibilities_along_x_y_z_per_TPa": [2.83, 2.83, 2.82], "longitudinal_sound_speed_km_per_s": 6.13, "transverse_sound_speed_km_per_s": 3.49, "mean_sound_speed_km_per_s": 3.88, "debye_temperature_K": 447, "minimum_lattice_thermal_conductivity_W_per_m_K": 1.1}, "ground_state": {"method": "r²SCAN", "program": "dft", "energy_above_hull_meV_per_atom": 0, "magnetic_order": "none"}, "notes_on_the_results": {"notes": ["The remaining notes are on the crystal's structure and ground state.", "Learned potentials relaxed some other structures of this formula and put them higher, and DFT didn't calculate them, so one may still be lower."]}, "run_times": {"this_property": ["r²SCAN relaxation in a fixed cell for the elastic constants, 4 runs (5 atoms, 243 k-points, 4 steps): 8 to 14 s each on 4 vCPUs, summing to 46 s."]}}